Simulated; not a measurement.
{"formula": "KCu6Cl12", "space_group": "R-3", "property": "magnetic ground state among collinear orders", "method": {"name": "r²SCAN+U+rVV10 (U = 3 eV on Cu)", "program": "dft", "known_error": "It can choose the wrong order, or give one to a crystal that really has none, and on three antiferromagnets of divalent Cu in our tests, r²SCAN with a U made the strongest coupling 1.3 to 1.9 times the measured one. Its competing phases and elements may have used any of our builds. Put on one zero, their energies agreed within 0.13 meV per atom in nine of ten, but about one magnetic run in fifty ended in another state."}, "notes": ["The moments are spins alone, and a site's is that within a sphere whose radius is about 0.4 of its atom's shortest bond.", "A label such as Cl1 counts that element's sites, in the structure's order."], "caution": "Some of these results are doubtful; see the notes after them.", "values": {"magnetic_order": "ferromagnetic", "kind_of_order_is_decided_in_this_method": false, "net_moment_μB_per_formula_unit": 5.0, "magnetisation_T": 0.14, "site_moments_μB": {"Cu": 0.5, "Cl1": 0.14, "Cl2": 0.13}, "spin_polarisation_at_fermi_level_percent": -100, "whole_band_gap_of_the_insulating_spin_eV": 4.7, "list_of_orders": [{"order": "parallel spins", "energy_meV_per_magnetic_atom": 0}, {"order": "spins opposed in none of the Cu–Cu pairs at 3.27 Å, 1/3 at 4.38 Å, 1/3 at 4.76 Å and 1/3 at 4.89 Å", "energy_meV_per_magnetic_atom": 2.4}, {"order": "spins opposed in none of the Cu–Cu pairs at 3.27 Å, 2/3 at 4.38 Å, 2/3 at 4.76 Å and 2/3 at 4.89 Å", "energy_meV_per_magnetic_atom": 4.8}, {"order": "spins opposed in 1/3 of the Cu–Cu pairs at 3.27 Å, 1/3 at 4.38 Å, 1/3 at 4.76 Å and 1/3 at 4.89 Å", "energy_meV_per_magnetic_atom": 7.3}, {"order": "spins opposed in all of the Cu–Cu pairs at 3.27 Å, 2/3 at 4.38 Å, 1/3 at 4.76 Å and 1/3 at 4.89 Å", "energy_meV_per_magnetic_atom": 16.3}]}, "structure": {"cell": {"a": 14.851, "c": 6.653}, "sites": [["K", "3a", 0, 0, 0], ["Cu", "18f", 0.0027, 0.4986, 0.2457], ["Cl", "18f", 0.0519, 0.8188, 0.3431], ["Cl", "18f", 0.053, 0.8171, 0.8454]], "relaxed_in": "r²SCAN+U+rVV10 (U = 3 eV on Cu)", "starting_structure": "a calculated one from the Alexandria database"}, "ground_state": {"method": "r²SCAN+U+rVV10", "program": "dft", "energy_above_hull_meV_per_atom": 28}, "notes_on_the_results": {"notes": ["By their coarse meshes of k-points, the list's energies can be several meV off.", "The polarisation is averaged over about 0.1 eV, and is negative since it favours the minority spin.", "The magnetic order is undecided, since the lowest states are too close to rank with confidence. One of them has opposed spins and no net moment, and the values are for another.", "This is the lowest state found from 16 collinear starts. The list's distances and energies, per Cu, are from rougher runs with fewer k-points, on the structure relaxed from parallel spins. With the full k-points, and relaxed only where that promised a gain, the best other state lies 2.4 meV per Cu higher. The list leaves out further states, from +9.7 up.", "The electrons with a U may settle in several states, and this is the lowest that a search found in this cell.", "The ground state's Fermi level lies about 0.1 eV above a gap of about 0.9 eV, with 1 electron between them for every 19 atoms. It is a half-metal, with its gap in the majority spin.", "The crystal comes out as a metal with its U, which suits insulators: a U favours moments, and an order of charges or orbitals that would open a gap can be missed."]}}